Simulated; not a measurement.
{"material": "amorphous SiO₂/largely crystalline HfO₂ with an oxide layer of 75% Sn and 25% Y", "family": "dipole layers between amorphous silica and largely crystalline hafnia", "design": {"dopant": "Sn", "codopant": "Y", "share": 25}, "added_cations_1e14_per_cm2": {"Sn": 5.44, "Y": 1.81}, "method": "Learned potentials made this structure. NEP89 quenched the two films, and PET-MAD relaxed them, and then, with every mass set to 25 u, melted the middle of the stack at 5000 K, held it at 3200 K for 4.5 ps, cooled it to 1400 K in 9 ps and then to 100 K, and relaxed it. r²SCAN at 500 eV (PAW, Γ point, dipole correction) then relaxed it for up to 12 steps, towards 0.12 eV/Å. Atoms tagged 0 stayed where the potentials put them, and those tagged 2 moved as one body. The undoped stacks' and crystalline oxides' values were calculated beforehand in the DFT code, with the same PAW files. A threshold shift is the vacuum step of a blank, which is the same stack with a layer of HfO₂, less this stack's.", "check_against_measurements": "This method missed its check: for six elements, differences between mean shifts were 0.32 V off, where 0.25 was allowed and predicting no change gives 0.44. That supports a large change's direction, and not its size. The other quantities are unchecked. No measured shift was compared for Sn. Measured with Y alone, in other stacks: −0.14 V for 0.1 nm of its oxide, and −0.22 V for 0.7 nm (Zheng et al., IEEE Transactions on Electron Devices, 2022).", "limits": "There is no silicon channel, gate metal or fixed charge, and the layer was put at the interface by hand. The potentials have no explicit long-range electrostatics. PET-MAD's energies favour large dipoles more than r²SCAN's do, so it probably exaggerates differences between layers. The slab's free faces can set its gap. The melt's height is fixed by an assumed volume for each oxide, which the added thickness mostly repeats.", "note": "This is one small glass. Its step scatters from glass to glass by 0.6 to 1.2 V, depending on the layer, so only the mean of many is a prediction. A state's shares are as the DFT code divides it among the atoms, and another division would give other shares.", "zero_of_the_shifts": "The blank only adds HfO₂ to HfO₂, which should shift nothing, yet its vacuum step lies 0.26 ± 0.05 V from that of the stack with no layer, for an unknown cause. So the zero of these shifts is unsure by about that much, and those from the blank were mostly more negative than the measured ones. This layer's mean shift is negative from the blank and positive from the stack with no layer, so the calculation doesn't show which way it moves a threshold.", "threshold_shift_of_all_cells_V": {"mean": -0.056, "standard_error": 0.067, "cells": 123, "mean_from_the_stack_with_no_layer": 0.187}, "r2SCAN": {"vacuum_step_hafnia_less_silica_eV": -1.294, "slab_gap_eV": 2.936, "highest_filled_state_shares": {"O": 0.96, "Si": 0.01, "Hf": 0.0, "Sn": 0.02, "Y": 0.01}, "lowest_empty_state_shares": {"O": 0.58, "Si": 0.02, "Hf": 0.03, "Sn": 0.36, "Y": 0.01}, "threshold_shift_V": -0.23, "largest_force_left_eV_per_angstrom": 0.109, "dopants": {"Sn": {"effective_coordination_number": 4.7, "oxygen_bond_angstrom": 2.023, "share_of_its_oxygens_on_Si": 0.38, "share_of_its_oxygens_on_Hf": 0.38}, "Y": {"effective_coordination_number": 4.99, "oxygen_bond_angstrom": 2.291, "share_of_its_oxygens_on_Si": 0.27, "share_of_its_oxygens_on_Hf": 0.45}}, "Si_O_Si_bridges": 43, "oxygens_on_one_Si": 10, "O_O_bonds": 0}, "structure_from_the_learned_potentials": {"cell_angstrom": [10.5, 10.5, 29.0], "elements": "O Si Si O O O Si O O O O Si O Si Si O Si Si O O O Si Si O O O O O O O O O Si O O O Si Si O O O Si O O O O Si O Si O Si O O O O Si O O Si Si O O Si Si O O Si O Si O O O Hf O O Hf O O Hf O O O Hf Hf Hf O O Hf O O Hf O O Hf O O O Hf O O O O O O Hf Hf O O O O O O O O O O O Hf Hf O O O O O O Hf Hf O O Hf O O Hf Hf Hf O O O O Hf O Hf Hf Hf Sn O Sn O O O Sn O O Y O O Y O Sn O Sn O Sn O O O O", "tags": "11011110011110101111101110110111100101000000001100000110011111001001000012212211222112212211122211111112211121121222122111212212221122222111122111111111111111111111111", "positions_angstrom": [[1.748, 2.814, 9.375], [1.592, 7.79, 9.123], [0.545, 3.571, 8.664], [0.444, 2.734, 12.215], [10.475, 4.588, 9.82], [8.447, 3.208, 11.793], [4.868, 1.626, 11.885], [4.433, 6.752, 5.078], [5.133, 9.379, 5.574], [8.571, 9.748, 10.316], [4.863, 5.525, 9.308], [9.887, 6.023, 10.319], [8.416, 8.565, 12.652], [8.955, 9.348, 6.714], [3.438, 10.345, 13.772], [5.259, 4.156, 5.134], [10.368, 7.085, 15.142], [9.22, 9.697, 11.816], [4.685, 0.978, 13.406], [4.228, 1.899, 9.055], [3.443, 5.099, 12.856], [8.358, 6.497, 7.968], [1.85, 9.771, 11.158], [6.837, 5.267, 12.29], [3.408, 2.212, 11.461], [4.256, 7.725, 7.515], [8.502, 6.361, 9.575], [9.749, 5.986, 11.924], [6.817, 6.023, 7.891], [5.899, 2.838, 11.985], [0.344, 9.495, 11.678], [4.07, 9.107, 14.535], [5.621, 0.987, 9.152], [9.848, 2.943, 7.69], [9.446, 10.3, 7.928], [2.919, 9.892, 12.331], [4.066, 5.213, 5.512], [2.861, 1.848, 9.966], [5.896, 3.523, 7.544], [5.955, 1.586, 5.618], [10.474, 4.151, 5.401], [6.244, 3.152, 5.998], [1.408, 8.662, 7.751], [2.59, 8.597, 5.51], [10.284, 9.016, 5.789], [8.441, 7.936, 7.288], [7.031, 3.866, 11.467], [9.681, 1.589, 10.061], [6.064, 0.06, 6.232], [7.864, 3.404, 5.811], [1.165, 8.214, 6.218], [2.559, 4.74, 5.064], [1.379, 4.453, 7.567], [7.264, 1.208, 9.069], [2.025, 0.482, 10.109], [1.242, 4.994, 6.016], [0.971, 6.608, 6.047], [2.442, 6.438, 8.975], [9.609, 2.076, 11.669], [8.74, 0.492, 9.273], [5.416, 0.55, 10.755], [6.898, 4.057, 9.86], [9.262, 3.897, 6.476], [3.867, 6.323, 8.304], [2.38, 8.544, 10.276], [5.434, 0.229, 7.732], [4.122, 8.143, 5.917], [0.207, 7.285, 9.73], [6.134, 4.733, 8.605], [9.126, 5.378, 7.118], [7.634, 10.082, 6.075], [3.843, 5.244, 7.111], [3.934, 2.183, 18.494], [5.564, 7.667, 22.119], [5.563, 10.39, 21.926], [0.181, 2.14, 18.441], [9.064, 7.666, 22.118], [7.316, 5.18, 23.881], [0.328, 7.473, 18.578], [7.318, 0.985, 20.285], [9.066, 10.39, 21.926], [0.313, 2.74, 23.931], [9.064, 3.887, 23.508], [9.051, 4.791, 19.818], [7.292, 2.288, 18.511], [3.813, 5.181, 23.881], [9.062, 2.416, 22.118], [3.796, 7.492, 18.455], [3.813, 7.989, 23.933], [7.314, 2.739, 23.936], [9.079, 10.047, 19.83], [9.283, 8.747, 18.147], [9.055, 3.375, 18.3], [9.065, 9.136, 23.509], [0.315, 7.988, 23.932], [0.315, 10.431, 23.883], [1.111, 6.31, 14.36], [2.087, 4.856, 19.86], [5.581, 3.472, 18.253], [3.93, 8.967, 19.875], [5.642, 6.371, 18.337], [7.314, 6.255, 20.286], [7.41, 8.245, 16.51], [0.313, 5.181, 23.881], [2.065, 3.886, 23.507], [7.438, 7.412, 18.36], [2.125, 1.052, 18.373], [3.849, 1.006, 20.274], [7.314, 10.429, 23.883], [3.816, 6.263, 20.258], [8.963, 0.805, 18.283], [9.066, 5.14, 21.923], [5.564, 0.915, 18.331], [2.065, 10.389, 21.926], [5.565, 5.141, 21.925], [5.565, 2.416, 22.12], [7.19, 8.963, 19.645], [5.565, 3.887, 23.508], [7.314, 6.552, 22.407], [9.023, 6.192, 18.39], [7.299, 3.749, 20.054], [0.385, 6.262, 20.234], [2.065, 2.415, 22.118], [0.242, 0.988, 20.193], [3.814, 2.74, 23.934], [3.814, 1.3, 22.409], [5.599, 4.917, 19.775], [7.315, 7.988, 23.935], [2.063, 5.14, 21.924], [2.064, 9.136, 23.508], [0.446, 3.71, 19.867], [0.326, 8.971, 20.108], [0.313, 6.551, 22.406], [5.565, 9.137, 23.509], [0.313, 1.3, 22.408], [2.064, 7.667, 22.116], [3.814, 10.43, 23.884], [0.176, 1.396, 16.484], [2.236, 6.038, 18.199], [2.071, 10.079, 19.773], [3.816, 5.873, 15.878], [7.313, 1.301, 22.409], [3.814, 6.552, 22.407], [5.569, 10.191, 19.874], [1.955, 1.973, 15.846], [6.123, 6.959, 14.205], [5.725, 8.621, 15.489], [9.009, 6.286, 14.696], [2.011, 8.609, 18.274], [1.902, 3.453, 17.5], [5.787, 1.818, 15.392], [2.241, 0.601, 14.498], [1.717, 3.716, 14.866], [1.363, 4.625, 12.859], [7.386, 2.01, 16.51], [4.825, 8.655, 17.266], [8.852, 10.143, 16.236], [3.966, 1.905, 16.36], [4.816, 5.323, 14.194], [6.608, 10.434, 15.19], [1.948, 5.257, 16.196], [0.376, 6.541, 16.644], [8.019, 6.666, 13.077], [5.73, 3.642, 14.656], [9.075, 0.707, 12.458], [3.706, 3.704, 19.859], [10.131, 8.666, 15.246]]}, "structure_after_r2SCAN": {"cell_angstrom": [10.5, 10.5, 29.0], "elements": "O Si Si O O O Si O O O O Si O Si Si O Si Si O O O Si Si O O O O O O O O O Si O O O Si Si O O O Si O O O O Si O Si O Si O O O O Si O O Si Si O O Si Si O O Si O Si O O O Hf O O Hf O O Hf O O O Hf Hf Hf O O Hf O O Hf O O Hf O O O Hf O O O O O O Hf Hf O O O O O O O O O O O Hf Hf O O O O O O Hf Hf O O Hf O O Hf Hf Hf O O O O Hf O Hf Hf Hf Sn O Sn O O O Sn O O Y O O Y O Sn O Sn O Sn O O O O", "tags": "11011110011110101111101110110111100101000000001100000110011111001001000012212211222112212211122211111112211121121222122111212212221122222111122111111111111111111111111", "positions_angstrom": [[1.783, 2.824, 9.359], [1.633, 7.81, 9.119], [0.545, 3.571, 8.664], [0.636, 2.757, 12.113], [10.504, 4.611, 9.795], [8.589, 3.22, 11.749], [4.988, 1.68, 11.832], [4.433, 6.752, 5.078], [5.133, 9.379, 5.574], [8.696, 9.8, 10.36], [4.86, 5.515, 9.309], [9.946, 6.05, 10.296], [8.653, 8.605, 12.684], [8.955, 9.348, 6.714], [3.79, 10.254, 13.701], [5.259, 4.156, 5.134], [10.862, 7.028, 14.926], [9.419, 9.738, 11.827], [4.901, 0.982, 13.31], [4.308, 1.987, 9.035], [3.936, 5.039, 12.734], [8.358, 6.497, 7.968], [2.047, 9.766, 11.157], [7.028, 5.277, 12.325], [3.522, 2.318, 11.442], [4.256, 7.725, 7.515], [8.559, 6.396, 9.562], [9.829, 5.992, 11.888], [6.817, 6.023, 7.891], [6.039, 2.868, 11.933], [0.537, 9.524, 11.671], [4.545, 9.041, 14.398], [5.674, 1.027, 9.115], [9.848, 2.943, 7.69], [9.446, 10.3, 7.928], [3.156, 9.806, 12.299], [4.066, 5.213, 5.512], [2.945, 1.913, 9.95], [5.896, 3.523, 7.544], [5.955, 1.586, 5.618], [10.474, 4.151, 5.401], [6.244, 3.152, 5.998], [1.408, 8.662, 7.751], [2.59, 8.597, 5.51], [10.284, 9.016, 5.789], [8.441, 7.936, 7.288], [7.178, 3.894, 11.44], [9.768, 1.622, 10.02], [6.064, 0.06, 6.232], [7.864, 3.404, 5.811], [1.165, 8.214, 6.218], [2.559, 4.74, 5.064], [1.379, 4.453, 7.567], [7.322, 1.212, 9.036], [2.203, 0.51, 10.145], [1.242, 4.994, 6.016], [0.971, 6.608, 6.047], [2.433, 6.429, 8.951], [9.774, 2.113, 11.63], [8.8, 0.513, 9.277], [5.465, 0.583, 10.699], [6.974, 4.106, 9.842], [9.262, 3.897, 6.476], [3.867, 6.323, 8.304], [2.511, 8.558, 10.21], [5.434, 0.229, 7.732], [4.122, 8.143, 5.917], [0.269, 7.336, 9.785], [6.134, 4.733, 8.605], [9.126, 5.378, 7.118], [7.634, 10.082, 6.075], [3.843, 5.244, 7.111], [4.548, 2.06, 18.306], [6.166, 7.49, 21.883], [6.165, 10.213, 21.689], [0.738, 2.047, 18.26], [9.665, 7.489, 21.881], [7.917, 5.004, 23.644], [0.921, 7.377, 18.374], [7.905, 0.826, 20.057], [9.668, 10.213, 21.69], [0.915, 2.563, 23.694], [9.666, 3.711, 23.271], [9.63, 4.694, 19.589], [7.891, 2.166, 18.319], [4.415, 5.004, 23.644], [9.664, 2.239, 21.881], [4.377, 7.372, 18.262], [4.415, 7.812, 23.696], [7.915, 2.562, 23.699], [9.662, 9.91, 19.601], [9.882, 8.648, 17.915], [9.632, 3.284, 18.091], [9.667, 8.96, 23.273], [0.916, 7.812, 23.696], [0.916, 10.254, 23.646], [1.522, 6.191, 14.094], [2.659, 4.712, 19.615], [6.18, 3.361, 18.03], [4.502, 8.816, 19.704], [6.238, 6.271, 18.093], [7.915, 6.115, 20.033], [7.954, 8.313, 16.309], [0.914, 5.004, 23.644], [2.666, 3.71, 23.271], [8.036, 7.321, 18.086], [2.716, 0.965, 18.111], [4.436, 0.848, 20.031], [7.915, 10.253, 23.646], [4.415, 6.118, 20.013], [9.537, 0.707, 18.087], [9.667, 4.964, 21.687], [6.168, 0.806, 18.112], [2.666, 10.212, 21.689], [6.166, 4.964, 21.688], [6.166, 2.239, 21.884], [7.788, 8.818, 19.42], [6.166, 3.71, 23.271], [7.915, 6.375, 22.17], [9.619, 6.1, 18.15], [7.887, 3.618, 19.844], [0.974, 6.122, 20.004], [2.666, 2.238, 21.881], [0.853, 0.836, 19.961], [4.416, 2.563, 23.697], [4.415, 1.124, 22.172], [6.196, 4.8, 19.534], [7.916, 7.812, 23.698], [2.665, 4.964, 21.688], [2.666, 8.96, 23.272], [1.018, 3.575, 19.69], [0.923, 8.836, 19.889], [0.915, 6.374, 22.17], [6.166, 8.96, 23.273], [0.914, 1.124, 22.171], [2.665, 7.49, 21.88], [4.416, 10.254, 23.647], [0.684, 1.387, 16.303], [2.788, 5.958, 17.99], [2.661, 9.965, 19.534], [4.306, 5.84, 15.689], [7.915, 1.124, 22.172], [4.415, 6.375, 22.17], [6.151, 10.02, 19.621], [2.502, 1.914, 15.754], [6.56, 6.979, 14.184], [6.218, 8.686, 15.372], [9.436, 6.272, 14.651], [2.613, 8.517, 18.051], [2.419, 3.428, 17.335], [6.35, 1.824, 15.245], [2.606, 0.417, 14.532], [2.273, 3.62, 14.71], [1.888, 4.475, 12.71], [7.995, 1.907, 16.308], [5.439, 8.66, 17.2], [9.437, 10.136, 15.992], [4.523, 1.862, 16.184], [5.342, 5.294, 14.014], [7.065, 10.457, 14.921], [2.472, 5.191, 16.003], [0.968, 6.525, 16.408], [8.337, 6.68, 13.1], [6.284, 3.659, 14.592], [9.299, 0.754, 12.464], [4.292, 3.574, 19.64], [10.669, 8.618, 14.992]]}, "run_times": ["melt and quench of 2 cells with the learned potential PET-MAD, 64 runs (167 atoms): 2,192 to 5,399 s each on 4 vCPUs (AMD EPYC, Intel Xeon).", "r²SCAN relaxation, 127 runs (167 atoms): 117 to 1,279 s each on 16 vCPUs (AMD EPYC, Intel Xeon).", "HSE06 single point, 4 runs (167 atoms): 496 to 995 s each on 16 vCPUs (AMD EPYC, Intel Xeon)."]}